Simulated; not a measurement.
{"formula": "K2WO4", "space_group": "C2/m", "property": "the cohesive energy", "method": {"name": "diffusion Monte Carlo on cohesion, starting from the crystal as relaxed in r²SCAN", "program": "QMCPACK 4.4.0; Quantum ESPRESSO 7.5", "as_run": ["QMCPACK calculated the energy by diffusion Monte Carlo, with the nodes of LDA's orbitals, for the structure that r²SCAN relaxed, and moved no atom."], "by_quantity": ["cohesive energy: diffusion Monte Carlo"], "in_general": "Fixed-node diffusion Monte Carlo on LDA's orbitals with ccECP pseudopotentials, extrapolated from two supercells and two time steps, without vibrations or spin–orbit coupling. In our tests this set-up missed twelve simple crystals' measurements without zero-point energy (Goldzak et al., 2022) by 0.05 eV per atom on average and 0.12 at most. r²SCAN's average was 0.06. This set-up missed some compounds of Ti or later groups' metals by up to 0.8. Quantum ESPRESSO gives the crystal's orbitals and size corrections, and QMCPACK its energy. The free atoms are QMCPACK's on PySCF's orbitals, or PySCF's alone for H, Li, Be, Na and Mg. Our own scripts extrapolate the energies.", "caveats": ["In our tests, compounds of Nb, Mo, Rh, Pd, W and Pt were bound too weakly, by up to 1.5 eV for each such atom, so the cohesive energy of K₂WO₄ may be up to 0.21 eV per atom too low, beyond its error.", "Spin–orbit coupling, which is left out, lowers the free atoms by about 0.05 eV per atom, by measured or calculated levels, so the cohesive energy of K₂WO₄ is too high by up to about that much, here and in a functional alike.", "The error is that of the walks' statistics and of the extrapolation from two supercells to an endless crystal, with an allowance for the fixed nodes and the pseudopotentials. That allowance, 0.06 eV per atom, mostly cancels between two forms of one formula. But a run scatters by about 0.02, or about its statistical error where that is larger, and such scatter doesn't cancel."]}, "notes": ["QMCPACK calculated the energy by diffusion Monte Carlo, with the nodes of LDA's orbitals, for the structure that r²SCAN relaxed, and moved no atom.", "The error is that of the walks' statistics and of the extrapolation from two supercells to an endless crystal, with an allowance for the fixed nodes and the pseudopotentials. That allowance, 0.06 eV per atom, mostly cancels between two forms of one formula. But a run scatters by about 0.02, or about its statistical error where that is larger, and such scatter doesn't cancel. The statistical error is a chosen aim, which longer walks would lower."], "caution": "Some of these results are doubtful; see the notes after them.", "structure": {"cell": {"a": 12.377, "b": 6.088, "c": 7.536, "beta": 115.78}, "sites": [["K", "4i", 0.0084, 0, 0.2337], ["K", "4i", 0.3448, 0, 0.2528], ["W", "4i", 0.3244, 0, 0.774], ["O", "4i", 0.1674, 0, 0.6158], ["O", "4i", 0.4125, 0, 0.6394], ["O", "8j", 0.1424, 0.2615, 0.0749]], "relaxed_in": "r²SCAN", "starting_structure": "a measured one from the Crystallography Open Database"}, "values": {"cohesive_energy_by_diffusion_Monte_Carlo_in_eV_per_atom": 5.25, "correction_by_diffusion_Monte_Carlo_to_the_cohesive_energy_in_eV_per_atom": null}, "notes_on_the_results": {"notes": ["Cohesive energy by diffusion Monte Carlo: 5.25 ± 0.08 eV per atom, from free atoms with the same pseudopotentials, without zero-point motion.", "r²SCAN itself gives 5.38 eV per atom. The difference, −0.13, doesn't count as a correction, since this set-up may have a larger error for such a compound.", "The walks were in supercells of 14 and 42 atoms at a time step of 0.025 Ha⁻¹, and in the smaller at 0.05 too. Their cohesive energies were first corrected in LDA, by −0.008 and −0.002 eV per atom for their k-points, and by −0.450 and −0.150 for their size, after Kwee, Zhang and Krakauer (2008). The extrapolation to an endless crystal then changes the larger's by +0.029, and that to no time step by −0.057. The walks' statistics alone give an error of 0.041. In our tests, compounds of Nb, Mo, Rh, Pd, W and Pt were bound too weakly, by up to 1.5 eV for each such atom, so the cohesive energy of K₂WO₄ may be up to 0.21 eV per atom too low, beyond its error. Spin–orbit coupling, which is left out, lowers the free atoms by about 0.05 eV per atom, by measured or calculated levels, so the cohesive energy of K₂WO₄ is too high by up to about that much, here and in a functional alike."], "on_the_method": {"uncertainty_of_the_calculation": {"cohesive energy": "0.08 eV per atom"}}}, "run_times": {"this_calculation": ["Quantum ESPRESSO, LDA ground states without and with the KZK finite-size correction (14 atoms, 4×4×4 k-mesh, 420 Ry cutoff): 10 min on 32 vCPUs (Intel Xeon)."]}}